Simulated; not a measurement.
{"formula": "NdCuGe2", "space_group": "Cmcm", "property": "Seebeck coefficient against doping and temperature", "of": {"carriers": "holes"}, "method": {"name": "Boltzmann equation at a constant relaxation time, on HSE06's bands without spin–orbit coupling, as our own script fitted them to its levels and r²SCAN's", "program": "Our DFT code and BoltzTraP2 26.3.1", "known_error": "In our tests on five undoped semimetals at 300 K, it had the wrong sign in two, and missed the measured coefficients by 8 to 79 μV/K, while it gave another, Fe₂VAl, a false gap of about 1 eV. In later tests with our DFT code on ScAs and WSi₂, whose bands overlap by over 1 eV, it had the right signs, and missed their small coefficients by up to 7 μV/K. Our only test on a doped crystal whose bands overlap by over 0.1 eV in r²SCAN was Cu₃SbSe₄, which is really a semiconductor, and there it missed measured coefficients by up to 370 μV/K. Those tests were with spin–orbit coupling."}, "notes": ["Each mass is that of one parabolic band with as many holes and the same conductivity or Seebeck coefficient. Those are of the holes alone, and count the undoped crystal's own among them.", "The values without an axis are for grains of all orientations side by side.", "While one sign of carrier conducts, the coefficient depends on how the relaxation time changes with energy, and not on its length. The second set of values has scattering in proportion to the density of states, which in doped crystals missed measurements by more, nearly always falling short, and sometimes had the wrong sign. Among undoped semimetals it had the measured sign in CoSi, NbP, NbAs, TaAs and ScAs, but on r²SCAN's bands not in Fe₂VAl.", "Doping only moves the Fermi level in the static crystal's bands, which is crude at 10²¹ per cm³. Phonon drag and polarons are left out, and whether the crystal can be so doped or so heated isn't calculated.", "The remaining notes are on the crystal's structure and ground state.", "Nd is calculated as trivalent, with its 4f electrons held in the core, so their moment and levels are left out. Its PAW file is pslibrary's, regenerated with an added f projector that was set by agreement with VASP."], "caution": "Some of these results are doubtful; see the notes after them.", "structure": {"cell": {"a": 4.266, "b": 17.233, "c": 4.193}, "sites": [["Nd", "4c", 0, 0.1042, 0.25], ["Cu", "4c", 0, 0.324, 0.25], ["Ge", "4c", 0, 0.4609, 0.25], ["Ge", "4c", 0, 0.7509, 0.25]], "relaxed_in": "r²SCAN", "starting_structure": "a calculated one from the Materials Project"}, "values": {"seebeck_coefficient_microvolt_per_K": null}, "ground_state": {"method": "r²SCAN", "program": "our DFT code", "energy_above_hull_meV_per_atom": 7, "magnetic_order_without_4f_moments": "none"}, "notes_on_the_results": {"notes": ["The interpolation misses further points by about 29 meV and puts a band edge 56 meV beyond every calculated level, which is more than our check allows. So the figures are only a guide, and aren't counted as this crystal's values.", "The bands are r²SCAN's, corrected by a fit to HSE06's own levels at 95 k-points. Near the edges the fit misses a point that is left out of it by about 19 meV, on average.", "The bands have an overlap of 0.78 eV, against an overlap of 0.65 eV in r²SCAN. A narrow gap or an overlap can change much with the method, and these results with it. The 4f electrons of Nd are held in the core. That leaves out their moments, which would scatter the carriers, and their levels, which may lie in the gap and trap them.", "Within 0.3 eV of their top, the valence bands have maxima at a point near k = (0, 0, 0.2) (2 valleys), at a point near k = (0.12, 1, 0.1) (4 valleys, 0.18 eV lower), at a point near k = (0.22, 0.89, 0.17) (4 valleys, 0.19 eV lower) and at a point near k = (0.09, 0.99, 0) (2 valleys, 0.29 eV lower). Here k is in the reciprocal axes of the conventional cell. Valleys with a barrier of under 15 meV between them count as one.", "These bands leave out spin–orbit coupling, which our DFT code can't give with the PAW files that we made to hold 4f in the core. It would change the coefficient wherever it splits or moves a band's edge. In VASP's r²SCAN, the bands have an overlap of 0.68 eV with it, and an overlap of 0.87 eV without.", "BoltzTraP2 interpolated the bands from 782 k-points that symmetry leaves distinct, and misses further points in and around the overlap by about 29 meV.", "If the real crystal has a gap, even HSE06 may leave it too narrow or closed, since the structure was relaxed without one, which can move the bonds that set it.", "The undoped crystal's own electrons and holes change the coefficient by 10 μV/K or more up to 10²¹ per cm³ at 300 K, up to 10²¹ at 600 K and up to 10²¹ at 900 K, and the second set's often at heavier doping and lower temperature too. Those values, of which some even have their sign reversed, hang on the overlap, and on giving electrons and holes the same relaxation time.", "The undoped values hang on the overlap, and the coefficient above all on the assumption that electrons and holes have the same relaxation time.", "No doping that was calculated gives the coefficient the carriers' own sign, so they have no power factor."]}, "run_times": {"this_property": ["Our DFT code, r²SCAN single point with band energies, 7 runs (8 atoms, 320 k-points): from 13 s (bands at 120 k-points) to 38 s (bands at 44 k-points) on 4 vCPUs, summing to 2.9 min.", "Our DFT code, r²SCAN single point with band energies, 4 runs (8 atoms, 320 k-points): from 11 s (bands at 130 k-points) to 28 s (bands at 135 k-points) on 16 vCPUs (Intel Xeon), summing to 72 s.", "Gaussian-process model of a hybrid's correction to the bands, 5 runs: 2 to 3 s each on 4 vCPUs (AMD EPYC), summing to 11 s.", "Our DFT code, HSE06 single point with band energies, 4 runs (8 atoms, 60 k-points, light settings): from 3.1 min (bands at 18 k-points) to 7.1 min (bands at 23 k-points) on 16 vCPUs (Intel Xeon), summing to 18 min.", "BoltzTraP2, band interpolation and Boltzmann transport (8 atoms, 10 bands, 782 irreducible k-points): 46 s on 4 vCPUs (AMD EPYC).", "BoltzTraP2, band interpolation and search for valleys (8 atoms, 10 bands, 782 irreducible k-points): 38 s on 4 vCPUs (AMD EPYC).", "Together these used 5.5 vCPU-hours."]}}